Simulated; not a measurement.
{"formula": "CdZnSe2", "space_group": "I-42d", "property": "surface energy and band edges", "of": {"face": "(1 1 0)", "termination": "Se, with CdZn at 0.12 Å beneath it as cut"}, "method": {"name": "r²SCAN+rVV10 on a slab, with HSE06 for the band edges that are marked so", "program": "dft", "known_error": "In our tests on ten faces, ionisation energies were on average 0.4 eV off in HSE06 and 0.8 in r²SCAN, and up to 1.1 and 1.7 too low (MgO), and seven faces' affinities 0.3 and 0.4 eV off on average, and up to 0.9 and 1.2; the surface energy is untested."}, "notes": ["The cut breaks 4.1 Cd–Se (2.64 Å) and 4.1 Zn–Se (2.45 Å) bonds per nm², for the two new faces together.", "The slab is bare and stoichiometric. A learned potential (PET-OMat) chose its cut and starting positions, from which r²SCAN+rVV10 relaxed it, with its middle held. A reconstruction may have been missed.", "The remaining notes are on the crystal's structure and ground state.", "The gap in r²SCAN+rVV10 is typically 20 to 30% too narrow, by our tests."], "values": {"surface_energy_J_per_m2": 0.51, "ionisation_energy_eV": 5.96, "electron_affinity_eV": 4.6, "ionisation_energy_hse06_eV": 6.27, "electron_affinity_hse06_eV": 4.37, "gap_at_face_eV": 1.36, "tensile_surface_stress_averaged_over_directions_N_per_m": 0.3, "outer_atoms_move_out_from_slab_middle_A": {"Se": 0.17}}, "structure": {"cell": {"a": 5.895, "c": 11.604}, "sites": [["Cd", "4a", 0, 0, 0], ["Zn", "4b", 0, 0, 0.5], ["Se", "8d", 0.278, 0.25, 0.125]], "relaxed_in": "r²SCAN+rVV10", "starting_structure": "a calculated one from the Alexandria database", "slab": {"atoms": 40, "thickness_A": 20.8, "surface_cell": {"a": 7.14, "b": 7.14, "gamma": 108.6}}}, "ground_state": {"method": "r²SCAN+rVV10", "program": "dft", "energy_above_hull_meV_per_atom": 4, "magnetic_order": "none"}, "run_times": {"this_property": ["The learned potential PET-OMat, first guess at the structure, which DFT may not use (8 atoms): 11 s on 4 vCPUs (AMD EPYC).", "The learned potential PET-OMat, screening and relaxations of candidate slabs, 3 runs (at most 128 atoms): from 29 s (1 face) to 5.2 min (13 faces) on 16 vCPUs (AMD EPYC), summing to 6.6 min.", "r²SCAN+rVV10 relaxation in a fixed cell, 6 runs (cell with vacuum): from 23 s (24 atoms, 9 k-points, 4 steps) to 2.5 min (64 atoms, 8 k-points, 7 steps) on 16 vCPUs (AMD EPYC), summing to 6.3 min.", "r²SCAN+rVV10 single point, 5 runs: from 8 s (8 atoms, 54 k-points) to 48 s (16 atoms, 105 k-points) on 4 vCPUs (AMD EPYC), summing to 2.3 min.", "r²SCAN+rVV10 single point, 7 runs (cell with vacuum): from 18 s (40 atoms, 3 k-points) to 1.8 min (64 atoms, 15 k-points) on 16 vCPUs (AMD EPYC), summing to 5.8 min.", "r²SCAN+rVV10 single point with band energies, 3 runs (cell with vacuum): from 53 s (40 atoms, 9 k-points, bands at 20 k-points) to 3.0 min (64 atoms, 15 k-points, bands at 18 k-points) on 16 vCPUs (AMD EPYC), summing to 6.7 min.", "r²SCAN+rVV10 single point with band energies, 2 runs (8 atoms, bands at 1 k-point): 6 s (32 k-points) and 7 s (75 k-points) on 4 vCPUs (AMD EPYC).", "HSE06 single point (8 atoms, 75 k-points): 16 s on 16 vCPUs (AMD EPYC).", "HSE06 single point, 2 runs (cell with vacuum): 4.9 min (24 atoms, 4 k-points) and 83 min (40 atoms, 3 k-points) on 16 vCPUs (AMD EPYC).", "HSE06 single point (48 atoms, 6 k-points, cell with vacuum): 3.0 h on 32 vCPUs (AMD EPYC).", "Together these used 126 vCPU-hours.", "These runs were for 3 cuts of its faces together."]}}